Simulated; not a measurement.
{"formula": "SrClF", "space_group": "P4/nmm", "property": "the elastic constants, and the bulk, shear and Young's moduli", "method": {"name": "small strains, starting from the crystal as relaxed in optB88-vdW", "program": "VASP 6.6.1", "run_in": "optB88-vdW", "as_run": ["VASP strained the relaxed crystal, in optB88-vdW."], "in_general": "The cell is strained slightly along each independent direction, its atoms are relaxed, and the elastic constants are read from the stresses, in the ground state's own method and magnetic order. The moduli are Hill's means for a dense polycrystal at 0 K. They say how a perfect crystal gives at first, and nothing of when it yields or breaks. Our DFT code, VASP or ABINIT gives the forces and stresses, and our own scripts fit the constants to them. Outside our DFT code they also relax the atoms, and they correct VASP's stress for its cutoff."}, "notes": ["VASP strained the relaxed crystal, in optB88-vdW."], "structure": {"origin_choice": 2, "cell": {"a": 4.121, "c": 6.981}, "sites": [["Sr", "2c", 0.25, 0.25, 0.2019], ["Cl", "2c", 0.25, 0.25, 0.6439], ["F", "2a", 0.75, 0.25, 0]], "relaxed_in": "optB88-vdW", "starting_structure": "a measured one from the Crystallography Open Database"}, "values": {"bulk_modulus_in_GPa": 55, "shear_modulus_in_GPa": 27, "Young's_modulus_in_GPa": 70}, "notes_on_the_results": {"notes": ["Elastic constants in GPa (atoms relaxed under strains of about 1%, x along a and y in the plane of a and b): C₁₁ = 93.3, C₁₂ = 30.2, C₁₃ = 42.2, C₃₃ = 77.8, C₄₄ = 28.6, C₆₆ = 31.9.", "A polycrystal, by Hill's mean: bulk modulus 54.8 GPa, shear modulus 27.3 GPa, Young's modulus 70.2 GPa, Poisson's ratio 0.29."]}, "run_times": {"this_calculation": ["The learned potential PET-OMat, finite-difference Hessian to precondition DFT's relaxation, 4 runs (6 atoms): 6 s each on 4 vCPUs (AMD EPYC), summing to 24 s.", "VASP, optB88-vdW relaxation in a fixed cell for the elastic constants, 4 runs (6 atoms, 150 k-points, 2 steps): 58 s to 1.9 min each on 16 vCPUs, summing to 5.3 min.", "Together these used 87 vCPU-minutes."]}}